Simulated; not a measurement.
{"formula": "C14H13BrO3", "space_group": "P-1", "property": "refractive index and optical absorption", "method": {"name": "r²SCAN+rVV10 by independent particles, moved to HSE06's gap, without excitons, local fields, phonons or spin–orbit coupling", "program": "dft", "known_error": "In our tests on three crystals of molecules or rare-gas atoms the refractive index was 6 to 9% too high, partly because their relaxed cells are denser than the measured ones."}, "notes": ["Local fields, which are strong in a molecule or a molecular ion, would lower the index most along its bonds, and can halve the birefringence, though they hardly changed a carbonate's.", "The onsets rest on HSE06's gap, which is too narrow in such crystals, and leave out excitons, which lower a real edge and so take back much of that error, or reverse it. In our two tests, that gap lay 0.3 and 0.4 eV above the measured edge of absorption.", "The remaining notes are on the crystal's structure and ground state.", "In a crystal of molecules, the gap in r²SCAN+rVV10 was typically 35 to 45% narrower than by G₀W₀ in our tests."], "caution": "The crystal's structure or ground state is in some doubt; see the notes after the results.", "structure": {"cell": {"a": 5.905, "b": 9.998, "c": 11.196, "alpha": 68.53, "beta": 83.52, "gamma": 84.79}, "sites": [["C", "2i", -0.0114, 0.4462, 0.1677], ["C", "2i", 0.0564, 0.2499, 0.5674], ["C", "2i", 0.0823, 0.1868, 0.4742], ["C", "2i", 0.2377, 0.0677, 0.8705], ["C", "2i", 0.236, 0.3199, 0.5851], ["C", "2i", 0.2219, 0.4959, 0.1393], ["C", "2i", 0.2385, 0.2576, 0.1631], ["C", "2i", 0.2875, 0.192, 0.3976], ["C", "2i", 0.3044, 0.1355, 0.289], ["C", "2i", 0.3677, 0.3886, 0.1325], ["C", "2i", 0.4422, 0.3237, 0.5106], ["C", "2i", 0.4631, 0.0257, 0.8151], ["C", "2i", 0.461, 0.9319, 0.7361], ["C", "2i", 0.4677, 0.2605, 0.4177], ["H", "2i", 0.0588, 0.8666, 0.5401], ["H", "2i", 0.1031, 0.7568, 0.3729], ["H", "2i", 0.0953, 0.0598, 0.82], ["H", "2i", 0.2147, 0.993, 0.9703], ["H", "2i", 0.2161, 0.3699, 0.6572], ["H", "2i", 0.2394, 0.176, 0.8723], ["H", "2i", 0.1789, 0.0539, 0.31], ["H", "2i", 0.254, 0.2164, 0.0843], ["H", "2i", 0.3316, 0.8524, 0.7813], ["H", "2i", 0.3722, 0.7312, 0.6417], ["H", "2i", 0.3956, 1.0022, 0.6444], ["H", "2i", 0.4488, 0.609, 0.8831], ["H", "2i", 0.4166, 0.6223, 0.4763], ["O", "2i", 0.0019, 0.3052, 0.1789], ["O", "2i", 0.1906, 0.4898, 0.8206], ["O", "2i", 0.3573, 0.9368, 0.1662], ["Br", "2i", 0.28, 0.6801, 0.1286]], "relaxed_in": "r²SCAN+rVV10", "starting_structure": "a measured one from the Crystallography Open Database"}, "values": {"refractive_index_at_long_wavelengths": 1.73, "electronic_permittivity": 2.98, "refractive_index_at_589_nm": 1.76, "refractive_index_at_589_nm_by_polarisation": {"at 41° from c": 1.62, "at 19° from a": 1.8, "at 31° from b": 1.86}, "birefringence_at_long_wavelengths": 0.222, "birefringence_at_589_nm": 0.246, "abbe_number": 30, "onset_of_direct_absorption_at_1_per_μm_eV": 4.41, "onset_above_band_gap_eV": 0.01, "onset_of_direct_absorption_at_10_per_μm_eV": 4.81, "direct_absorption_at_589_nm_per_μm": 0, "efficiency_of_an_ideal_solar_cell_0.5_μm_thick_by_direct_absorption_percent": 0.0}, "ground_state": {"method": "r²SCAN+rVV10", "program": "dft", "energy_above_hull_meV_per_atom": 217, "magnetic_order": "none"}, "notes_on_the_results": {"notes": ["Every transition is moved up by 0.93 eV, which makes the least direct gap 4.41 eV, as in HSE06. That is also its band gap, to within 0.02 eV.", "The transition across r²SCAN+rVV10's least direct gap, at Γ, is weak: its Kane energy 2|p|²/m is 0.13 eV, as a mean over polarisations. The first transition at that point whose mean Kane energy is 1 eV or more lies 1.05 eV higher.", "Some polarisation reaches 1 per μm at 4.41 eV, and at 4.92 eV all of them do, a spread of 0.50 eV. The first polarisation lies at 20° from b and the last at 43° from a, 83° apart.", "Up to 11 eV, the mean ε₂, smoothed by 0.1 eV, has peaks of 1.5 at 5.4 eV, 5.7 at 6.2 eV, 2.2 at 8.2 eV and 1.8 at 9.5 eV.", "The remaining notes are on the crystal's structure and ground state.", "The crystal's relaxation moved far from the starting structure.", "Its volume ends 6% smaller than in the measured structure from which it began. The calculation leaves out thermal and zero-point expansion."]}, "run_times": {"this_property": ["HSE06 single point with band energies (62 atoms, 12 k-points, bands at 4 k-points): 50 s on 32 vCPUs (Intel Xeon).", "r²SCAN+rVV10 single point with independent-particle optics (62 atoms, 36 k-points, 18-point k-mesh for the optics, 243 bands, k·p interpolation between the k-points): 78 s on 16 vCPUs (Intel Xeon).", "r²SCAN+rVV10 single point with independent-particle optics (62 atoms, 36 k-points, 1 k-point for the optics, 87 empty bands): 47 s on 16 vCPUs (Intel Xeon).", "Together these used 60 vCPU-minutes."]}}